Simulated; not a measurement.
{"formula": "Cs2BeSnSe4", "space_group": "Fddd", "property": "electric field gradients and quadrupole couplings", "method": {"name": "r²SCAN+rVV10", "program": "dft", "known_error": "In our tests on 74 crystals, 83 quadrupole couplings of various elements lay typically 10% from the measured ones, and within 25% four times in five, though small ones can be far off."}, "notes": ["The gradients are for atoms at rest. Vzz is the tensor's principal value of largest size. A coupling is the size of eQVzz/h, for the isotope's tabulated quadrupole moment Q (Stone, IAEA, INDC(NDS)-0833, 2021).", "Spin–orbit coupling is left out, which can move the gradients at and beside Sn. In our tests it moved some heavy elements' by next to nothing, and Bi's in Bi₂Se₃ by over half.", "The remaining notes are on the crystal's structure and ground state.", "The gap in r²SCAN+rVV10 is typically 20 to 30% too narrow, by our tests."], "values": {"sites": {"Cs": {"Vzz_1e21_V_per_m2": 6.26, "asymmetry": 0.05, "isotope": "133Cs", "quadrupole_coupling_size_MHz": 0.519, "highest_NQR_line_MHz": 0.111}, "Be": {"Vzz_1e21_V_per_m2": -0.053, "asymmetry": 0.79, "Vzz_axis": "along c", "isotope": "9Be", "quadrupole_coupling_size_MHz": 0.068, "highest_NQR_line_MHz": 0.037}, "Sn": {"Vzz_1e21_V_per_m2": -2.09, "asymmetry": 0.13}, "Se": {"Vzz_1e21_V_per_m2": 27.4, "asymmetry": 0.55}}}, "structure": {"origin_choice": 2, "cell": {"a": 6.109, "b": 13.964, "c": 24.954}, "sites": [["Cs", "16g", 0.125, 0.125, 0.4455], ["Be", "8a", 0.125, 0.125, 0.125], ["Sn", "8b", 0.125, 0.125, 0.625], ["Se", "32h", 0.0998, 0.2833, 0.3209]], "relaxed_in": "r²SCAN+rVV10", "starting_structure": "a calculated one from the Alexandria database"}, "ground_state": {"method": "r²SCAN+rVV10", "program": "dft", "energy_above_hull_meV_per_atom": 28, "magnetic_order": "none"}, "run_times": {"this_property": ["r²SCAN+rVV10 single point with electric field gradients (16 atoms, 80 k-points): 21 s on 16 vCPUs (Intel Xeon)."]}}